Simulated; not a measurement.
{"formula": "MgNb2Pt9", "space_group": "P4/mmm", "property": "plasma frequency and Fermi velocity", "method": {"name": "r²SCAN", "program": "The DFT code and BoltzTraP2 26.3.1", "known_error": "In our tests on 28 metals, its plasma frequencies missed the measured ones by 13% in the median and were mostly too high, most of all in the magnets Fe and FeSn, at 1.7 and 2.6 times the measured."}, "notes": ["BoltzTraP2 interpolated the bands from 300 irreducible k-points. The sums over the Fermi surface are at 300 K, without spin–orbit coupling. The plasma frequency is Drude's, unscreened. All electrons are taken to have one mean free path λ, which isn't calculated. Correlations that make electrons heavier are left out."], "values": {"plasma_frequency_eV": 2.04, "rms_fermi_velocity_1e5_m_per_s": 3.65, "resistivity_times_mean_free_path_1e-16_ohm_m2": 54.6, "lowest_plasma_frequency_eV": 2.01, "highest_plasma_frequency_eV": 2.05, "resistivity_times_mean_free_path_along_best_axis_1e-16_ohm_m2": 52.9, "resistivity_times_mean_free_path_along_worst_axis_1e-16_ohm_m2": 58.6}, "structure": {"cell": {"a": 3.965, "c": 11.861}, "sites": [["Mg", "1a", 0, 0, 0], ["Nb", "2g", 0, 0, 0.3259], ["Pt", "1c", 0.5, 0.5, 0], ["Pt", "2e", 0, 0.5, 0.5], ["Pt", "2h", 0.5, 0.5, 0.3356], ["Pt", "4i", 0, 0.5, 0.1707]], "relaxed_in": "r²SCAN", "starting_structure": "a calculated one from the Alexandria database"}, "ground_state": {"method": "r²SCAN", "program": "dft", "energy_above_hull_meV_per_atom": 22, "magnetic_order": "none"}, "notes_on_the_results": {"notes": ["The plasma frequency is 2.05 eV in the ab plane and 2.01 along c, with a root mean square of 2.04. On their own k-mesh, these sums have 0.19 states per eV and atom at the Fermi level.", "The resistivity times λ is 52.9 × 10⁻¹⁶ Ω m² in the ab plane and 58.6 along c, with a harmonic mean of 54.6."]}, "run_times": {"this_property": ["r²SCAN single point with band energies (12 atoms, 256 k-points, bands at 56 k-points): 21 s on 4 vCPUs (AMD EPYC).", "r²SCAN single point with band energies, 4 runs (12 atoms, 256 k-points): from 12 s (bands at 300 k-points) to 27 s (bands at 320 k-points) on 16 vCPUs (AMD EPYC), summing to 79 s.", "BoltzTraP2, band interpolation and Boltzmann transport, 3 runs (12 atoms, 10 bands): from 3 s (56 irreducible k-points) to 5 s (300 irreducible k-points) on 4 vCPUs (Intel Xeon), summing to 12 s.", "Together these used 23 vCPU-minutes."]}}